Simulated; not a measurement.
{"formula": "Ba3Rh4Sn4", "space_group": "I-43m", "property": "electric field gradients and quadrupole couplings", "method": {"name": "r²SCAN", "program": "dft", "known_error": "In our tests on 74 crystals, 83 quadrupole couplings of various elements lay typically 10% from the measured ones, and within 25% four times in five, though small ones can be far off."}, "notes": ["The gradients are for atoms at rest. Vzz is the tensor's principal value of largest size. A coupling is the size of eQVzz/h, for the isotope's tabulated quadrupole moment Q (Stone, IAEA, INDC(NDS)-0833, 2021).", "Spin–orbit coupling is left out, which can move the gradients at and beside Sn. In our tests it moved some heavy elements' by next to nothing, and Bi's in Bi₂Se₃ by over half."], "caution": "Some of these results are doubtful; see the notes after them.", "structure": {"cell": {"a": 8.261}, "sites": [["Ba", "6b", 0, 0.5, 0.5], ["Rh", "8c", 0.1239, 0.1239, 0.1239], ["Sn", "8c", 0.3094, 0.3094, 0.3094]], "relaxed_in": "r²SCAN", "starting_structure": "a calculated one, made by putting other elements into a structure from the Materials Project or the Crystallography Open Database and relaxing it with the learned potential PET-OMat"}, "values": {"sites": {"Ba": {"Vzz_1e21_V_per_m2": -24.3, "asymmetry": 0.0, "Vzz_axis": "along ⟨100⟩", "isotope": "137Ba", "quadrupole_coupling_size_MHz": 139, "highest_NQR_line_MHz": 69.5}, "Rh": {"Vzz_1e21_V_per_m2": -0.93, "asymmetry": 0.0}, "Sn": {"Vzz_1e21_V_per_m2": -13.8, "asymmetry": 0.0}}}, "ground_state": {"method": "r²SCAN", "program": "dft", "energy_above_hull_meV_per_atom": 3, "magnetic_order": "none"}, "notes_on_the_results": {"notes": ["Among the atoms of Ba, Vzz lies along 3 different directions.", "At Rh and Sn, a coarser mesh of k-points may change the gradient by up to a quarter, or by 0.04 × 10²¹ V/m² where it is small."]}, "run_times": {"this_property": ["r²SCAN single point with electric field gradients, 2 runs (11 atoms): 17 s (7×7×7 k-mesh) and 30 s (9×9×9 k-mesh) on 4 vCPUs (AMD EPYC)."]}}